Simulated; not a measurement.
{"formula": "YZnGa3", "space_group": "C2", "property": "orbital make-up of the electronic states", "method": {"name": "r²SCAN, with Löwdin's projections of the states", "program": "our DFT code", "known_error": "In our tests on 61 crystals, our DFT code and VASP agreed within 0.05 eV on a centre and 1 point on a share nine times in ten, but another choice of orbitals often changes a share by 10 to 60% of itself, and typically moves a centre by 0.1 eV, or by 0.3 for an early metal's d and 0.7 for a metal's p."}, "notes": ["Our DFT code projects the states on free atoms' orbitals, made orthogonal by Löwdin's method, and our own script averages over energy, so counts and shares are approximate.", "A shell's centre is the mean energy of the middle 80% of its filled states, over all its element's atoms, and its marks are the means around their 10% and 90% points. Its count includes its share of the bonds, so a formally empty shell has one too.", "In our tests against measurement (in arXiv:1505.05245 and arXiv:2007.11150), r²SCAN put the d states of Zn and Cd 1.6 to 3.2 eV too high.", "Energies are from the Fermi level, and states are counted down to −17 eV. A shell may have gaps between its marks, so its centre is a mean and needn't be a level. Weight in a distant band can pull a mark far out, and the centre too.", "Densities of states are of both spins, and are converged to about 5%, except beside narrow peaks and in dips. Those at the Fermi level are averaged over about 0.1 eV, so beside a steep edge they take in its tail.", "The rest of the states lies in shells that aren't named, such as most elements' outer s, or in no orbital, as between the atoms. Most metals' empty p shells aren't projected on, so their neighbours' counts and shares take in part of that weight.", "The d shell of Y is wide enough to take in part of the neighbours' states, so its weight in the filled states and at the Fermi level can be too high."], "values": {"filled_shells": {"Y 4d": {"electrons_per_atom": 2.1, "centre_eV": -2.91, "lower_mark_eV": -7.9, "upper_mark_eV": -0.6}, "Zn 3d": {"electrons_per_atom": 9.9, "centre_eV": -8.26, "lower_mark_eV": -8.6, "upper_mark_eV": -7.9}, "Ga 4s": {"electrons_per_atom": 1.0, "centre_eV": -7.76, "lower_mark_eV": -10.8, "upper_mark_eV": -3.2}, "Ga 4p": {"electrons_per_atom": 2.5, "centre_eV": -4.1, "lower_mark_eV": -8.9, "upper_mark_eV": -1.3}}, "states_at_the_fermi_level_per_eV_per_atom": 0.22, "mean_states_per_eV_per_atom_in_ranges_from_the_fermi_level": {"−1.5 to 0 eV": 0.23, "−0.3 to 0 eV": 0.16, "0 to 0.3 eV": 0.37, "0 to 1.5 eV": 0.48}, "shares_at_the_fermi_level_percent": {"Y 4d": 41, "Ga 4p": 32, "Ga 4s": 16, "Zn 3d": 1, "the rest": 11}, "states_at_the_fermi_level_per_eV_per_atom_of_its_element": {"Y 4d": 0.44, "Zn 3d": 0.01, "Ga 4s": 0.058, "Ga 4p": 0.11}}, "structure": {"cell": {"a": 5.894, "b": 5.914, "c": 5.973, "beta": 117.78}, "sites": [["Y", "2a", 0, 0, 0], ["Zn", "2b", 0, 0.7706, 0.5], ["Ga", "2b", 0, 0.2253, 0.5], ["Ga", "4c", 0.0902, 0.4992, 0.2277]], "relaxed_in": "r²SCAN", "starting_structure": "a calculated one from the Alexandria database"}, "ground_state": {"method": "r²SCAN", "program": "our DFT code", "energy_above_hull_meV_per_atom": 36, "magnetic_order": "none"}, "notes_on_the_results": {"notes": ["Within 1.5 eV of the Fermi level the density of states, per eV and atom and averaged over about 0.1 eV, is highest (0.76) at the upper end of that range. Within 1.5 eV of the Fermi level it is lowest (0.15) at −0.15 eV."]}, "run_times": {"this_property": ["Our DFT code, r²SCAN single point with density of states (5 atoms, 567 k-points, 3,757-point k-mesh for the density of states): 79 s on 16 vCPUs (Intel Xeon)."]}}